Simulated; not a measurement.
{"material": "amorphous Ti₀.₇Al₀.₃O₁.₈₅ on Si₃Ge", "family": "amorphous insulators on silicon, germanium and other cubic channels", "design": {"channel": "Si3Ge", "host": "Ti", "guest": "Al", "share": 0.3, "nitrogen": 0}, "what": "one periodic stack of amorphous Ti₀.₇Al₀.₃O₁.₈₅ and Si₃Ge(001), with two interfaces", "formula": "Al12Ti28Ge24O90Si64", "method": "A stack is periodic, with two abrupt interfaces on Si₃Ge(001), and has no native oxide, interlayer, hydrogen or fixed charge. The insulator has just enough extra anions to take the electrons of the faces' cut bonds. The channel is an unstrained, ordered cell of eight atoms, and not a random alloy. The insulator was melted and quenched between the faces by the learned potential PET-MAD, with every mass set to 25 u, under restraints that keep the channel whole, its back bonds free of anions, the anions apart and the film unpolarised. Then r²SCAN relaxed it for up to about eight steps at one k-point, with the channel's inner planes held, and lined up the two sides by the potentials at their atoms. The insulator's edges are medians over 6 cells of the glass alone, which PET-MAD quenched and r²SCAN relaxed. They are from PBE0 with 1/ε∞ of exact exchange, in one snapshot of PET-MAD's zero-point and 300 K vibrations. The channel's edges are HSE06's at r²SCAN's lattice, with the valence edge raised as spin–orbit coupling raises r²SCAN's. The code is our DFT code, but for the channel's lattice and spin–orbit shift and the glass's ε∞, which are VASP's.", "check_against_measurements": {"summary": "This method failed its check, against internal photoemission from one group on 12 channels and photoemission from seven groups on silicon. Between channels, a change in the insulator's conduction edge over the channel's valence edge was 0.68 eV off (root mean square), where 0.5 was allowed and predicting no change gives 0.70. A change of insulator was 0.69 eV off for electrons, against 0.64, and 0.87 for holes, against 0.92. Without silica, both were about twice as far off as predicting no change. Against internal photoemission, the conduction edges of insulators other than silica lay 0.5 eV too low on silicon, on average, and 0.5 eV too high on germanium. Barriers for holes were 0.7 eV too high on average, and Al₂O₃'s and HfO₂'s on silicon 0.9 to 2.3 eV too high. Nine of the alloy channels weren't compared, SiGe among them. The channel's gap, which the barrier for electrons subtracts, is unchecked, as are the density, the permittivity and the bonds.", "properties": {}}, "caveats": ["The potential feels no long-range field, and it sets where the ions near the interface end up, and so the interface's dipole. Melting eight pairs again in r²SCAN moved their mean barriers by up to 0.7 eV, and the standard errors leave that out.", "A stack has a gap if r²SCAN gives it over 0.3 eV at its one k-point. The others are averaged in, and the mean is unsound if they are the majority.", "By our own rule, a cell is partly crystallised if its cations' strongest Bragg peak is over half a perfect crystal's. Glassy ones have 0.15 to 0.4 of it, and some lie between.", "The hybrid's gaps of these glasses can miss those of real films by about 2 eV either way. Silica's is 9.9 eV against a measured 8.9 (Afanas'ev and Stesmans, 2000)."], "against_photoemission": "This very pair wasn't compared. In the check's TiO₂ on Si, the barrier for holes is 1.13 eV above one group's measured value. This design may miss by another amount.", "this_stack": {"electron_barrier_ev": null, "hole_barrier_ev": null, "r2scan_gap_at_one_k_point_ev": 0.076}, "mean_of_all_stacks": {"electron_barrier_ev": null, "hole_barrier_ev": null, "percent_with_a_gap": 20.0}, "partly_crystallised": false, "strongest_bragg_peak_of_the_cations": 0.203, "mean_atom_of_the_channel_faces": {"bonds_to_insulator_anions": 2.0, "bonds_to_insulator_cations": 0.0, "bonds_along_the_face": 0.0, "share_with_under_four_bonds": 0.062}, "largest_force_left_ev_angstrom": 0.071, "quench_ps": 13.8, "structure_from_learned_potential": {"lattice_angstrom": [[10.99, 0.0, 0.0], [0.0, 10.99, 0.0], [0.0, 0.0, 30.733]], "sites_fractional": [["Si", 0.02, 0.0332, 0.4464], ["Si", 0.2352, 0.2305, 0.4513], ["Si", 0.019, 0.518, 0.4525], ["Si", 0.2083, 0.7393, 0.4526], ["Si", 0.5267, 0.024, 0.4469], ["Si", 0.7266, 0.2348, 0.4476], ["Si", 0.5149, 0.5214, 0.4534], ["Si", 0.7232, 0.7259, 0.4574], ["Ge", 0.1261, 0.376, 0.4065], ["Si", 0.3771, 0.1279, 0.4047], ["Ge", 0.1136, 0.8763, 0.4032], ["Si", 0.3717, 0.6362, 0.41], ["Ge", 0.6163, 0.3786, 0.405], ["Si", 0.8752, 0.1356, 0.4028], ["Ge", 0.6276, 0.8686, 0.4065], ["Si", 0.8725, 0.6267, 0.409], ["Si", 0.0017, 0.2546, 0.3582], ["Ge", 0.2515, 0.9993, 0.359], ["Si", 0.9919, 0.7472, 0.3591], ["Ge", 0.2548, 0.504, 0.3608], ["Si", 0.4972, 0.2513, 0.3583], ["Ge", 0.7533, 0.9992, 0.3593], ["Si", 0.4968, 0.7504, 0.3603], ["Ge", 0.7516, 0.5014, 0.3601], ["Si", 0.1236, 0.1264, 0.3129], ["Si", 0.3764, 0.3736, 0.3129], ["Si", 0.1236, 0.6264, 0.3129], ["Si", 0.3764, 0.8736, 0.3129], ["Si", 0.6236, 0.1264, 0.3129], ["Si", 0.8764, 0.3736, 0.3129], ["Si", 0.6236, 0.6264, 0.3129], ["Si", 0.8764, 0.8736, 0.3129], ["Si", 0.9986, 0.0014, 0.2692], ["Si", 0.2514, 0.2486, 0.2692], ["Si", 0.9986, 0.5014, 0.2692], ["Si", 0.2514, 0.7486, 0.2692], ["Si", 0.4986, 0.0014, 0.2692], ["Si", 0.7514, 0.2486, 0.2692], ["Si", 0.4986, 0.5014, 0.2692], ["Si", 0.7514, 0.7486, 0.2692], ["Ge", 0.1236, 0.3736, 0.2245], ["Si", 0.3764, 0.1264, 0.2245], ["Ge", 0.1236, 0.8736, 0.2245], ["Si", 0.3764, 0.6264, 0.2245], ["Ge", 0.6236, 0.3736, 0.2245], ["Si", 0.8764, 0.1264, 0.2245], ["Ge", 0.6236, 0.8736, 0.2245], ["Si", 0.8764, 0.6264, 0.2245], ["Si", 0.9986, 0.2486, 0.1788], ["Ge", 0.2514, 0.0014, 0.1788], ["Si", 0.9986, 0.7486, 0.1788], ["Ge", 0.2514, 0.5014, 0.1788], ["Si", 0.4986, 0.2486, 0.1788], ["Ge", 0.7514, 0.0014, 0.1788], ["Si", 0.4986, 0.7486, 0.1788], ["Ge", 0.7514, 0.5014, 0.1788], ["Si", 0.1236, 0.1264, 0.1341], ["Si", 0.3764, 0.3736, 0.1341], ["Si", 0.1236, 0.6264, 0.1341], ["Si", 0.3764, 0.8736, 0.1341], ["Si", 0.6236, 0.1264, 0.1341], ["Si", 0.8764, 0.3736, 0.1341], ["Si", 0.6236, 0.6264, 0.1341], ["Si", 0.8764, 0.8736, 0.1341], ["Si", 0.9992, 0.9977, 0.091], ["Si", 0.2442, 0.2568, 0.0909], ["Si", 0.9926, 0.5043, 0.092], ["Si", 0.2504, 0.7532, 0.0882], ["Si", 0.4937, 0.0048, 0.0919], ["Si", 0.7475, 0.2555, 0.091], ["Si", 0.4933, 0.5065, 0.089], ["Si", 0.7454, 0.7559, 0.0913], ["Ge", 0.1007, 0.3685, 0.0468], ["Si", 0.375, 0.1378, 0.0491], ["Ge", 0.118, 0.8735, 0.0428], ["Si", 0.3801, 0.6386, 0.0411], ["Ge", 0.6229, 0.3824, 0.0456], ["Si", 0.8697, 0.1229, 0.0506], ["Ge", 0.5935, 0.8551, 0.0483], ["Si", 0.8727, 0.6315, 0.0489], ["Si", 0.002, 0.2158, 0.0014], ["Ge", 0.2374, 0.0263, 0.0038], ["Si", 0.0034, 0.7299, 0.9997], ["Ge", 0.2111, 0.5214, 0.0068], ["Si", 0.5161, 0.238, 0.0031], ["Ge", 0.71, 0.0142, 0.013], ["Si", 0.5106, 0.6933, 0.9784], ["Ge", 0.7435, 0.5232, 0.9983], ["O", 0.6757, 0.5309, 0.8214], ["O", 0.6116, 0.1313, 0.9905], ["Al", 0.8875, 0.3519, 0.5259], ["O", 0.3757, 0.7435, 0.744], ["Ti", 0.9671, 0.7284, 0.609], ["Al", 0.4135, 0.9231, 0.9225], ["O", 0.3096, 0.1795, 0.8651], ["O", 0.9253, 0.2444, 0.9576], ["O", 0.9618, 0.2275, 0.5478], ["O", 0.062, 0.5894, 0.6975], ["Ti", 0.619, 0.7588, 0.6249], ["Ti", 0.8494, 0.0321, 0.6891], ["O", 0.9675, 0.0457, 0.6515], ["Ti", 0.9515, 0.1631, 0.9042], ["Ti", 0.7212, 0.7933, 0.7358], ["O", 0.3436, 0.8569, 0.8795], ["Ti", 0.5593, 0.0566, 0.7624], ["O", 0.5247, 0.0425, 0.9011], ["O", 0.9702, 0.0067, 0.9129], ["Ti", 0.4465, 0.3195, 0.7164], ["O", 0.1609, 0.3563, 0.829], ["O", 0.972, 0.4574, 0.4964], ["Ti", 0.514, 0.9776, 0.5515], ["O", 0.0432, 0.3819, 0.7508], ["Ti", 0.3952, 0.4375, 0.935], ["O", 0.1963, 0.7254, 0.8207], ["O", 0.3714, 0.9714, 0.5794], ["O", 0.6293, 0.1262, 0.4599], ["O", 0.4323, 0.5691, 0.8136], ["Ti", 0.416, 0.8674, 0.7081], ["Al", 0.2554, 0.0841, 0.5821], ["O", 0.0987, 0.2429, 0.8962], ["O", 0.2164, 0.7826, 0.5855], ["O", 0.4661, 0.5805, 0.9477], ["O", 0.2075, 0.0977, 0.6371], ["O", 0.7722, 0.623, 0.7454], ["O", 0.5877, 0.1153, 0.5693], ["Ti", 0.4641, 0.1642, 0.8573], ["Al", 0.2062, 0.8602, 0.8555], ["O", 0.1054, 0.6305, 0.9859], ["O", 0.7749, 0.2924, 0.4916], ["O", 0.7595, 0.9761, 0.9597], ["Al", 0.0521, 0.5468, 0.751], ["O", 0.0319, 0.5784, 0.609], ["Ti", 0.6959, 0.0213, 0.9088], ["O", 0.6331, 0.4957, 0.6436], ["O", 0.6333, 0.8739, 0.5744], ["O", 0.3793, 0.0078, 0.7358], ["O", 0.2188, 0.8166, 0.497], ["O", 0.7453, 0.2459, 0.6197], ["O", 0.3086, 0.2195, 0.6996], ["O", 0.6471, 0.6597, 0.9943], ["O", 0.9648, 0.1552, 0.8366], ["O", 0.6199, 0.6207, 0.4687], ["O", 0.466, 0.2992, 0.9584], ["Ti", 0.6853, 0.3893, 0.5995], ["Ti", 0.311, 0.6486, 0.7869], ["Al", 0.9757, 0.0753, 0.5411], ["O", 0.0892, 0.5409, 0.8805], ["O", 0.7665, 0.7865, 0.5023], ["O", 0.8102, 0.417, 0.7026], ["Ti", 0.3372, 0.7678, 0.6221], ["O", 0.5819, 0.9015, 0.7341], ["Al", 0.2045, 0.3591, 0.7743], ["O", 0.3177, 0.4773, 0.5741], ["O", 0.1299, 0.0082, 0.7176], ["O", 0.0358, 0.8197, 0.6491], ["O", 0.9633, 0.9916, 0.4923], ["O", 0.2771, 0.8599, 0.6688], ["Ti", 0.7269, 0.0927, 0.6006], ["O", 0.3033, 0.6107, 0.6453], ["O", 0.2087, 0.53, 0.7665], ["Ti", 0.1534, 0.1606, 0.8367], ["O", 0.1261, 0.0151, 0.557], ["O", 0.1207, 0.6228, 0.4642], ["O", 0.4091, 0.3803, 0.658], ["O", 0.7958, 0.7487, 0.6042], ["Al", 0.2489, 0.1029, 0.7336], ["O", 0.1953, 0.1916, 0.7769], ["Ti", 0.5427, 0.4489, 0.8031], ["O", 0.7724, 0.1644, 0.884], ["Ti", 0.8879, 0.3182, 0.7402], ["O", 0.7064, 0.0751, 0.7924], ["O", 0.5704, 0.4561, 0.737], ["O", 0.1313, 0.1265, 0.4607], ["Ti", 0.8048, 0.1764, 0.8223], ["O", 0.1186, 0.1328, 0.99], ["O", 0.5252, 0.3882, 0.577], ["Al", 0.0419, 0.6632, 0.8473], ["O", 0.8416, 0.0041, 0.5666], ["O", 0.6639, 0.7054, 0.6823], ["O", 0.7278, 0.7884, 0.7961], ["O", 0.2899, 0.2731, 0.4982], ["O", 0.1647, 0.0026, 0.8349], ["O", 0.7653, 0.9039, 0.8798], ["Ti", 0.1708, 0.4047, 0.8847], ["O", 0.809, 0.319, 0.7928], ["Ti", 0.689, 0.53, 0.7025], ["Ti", 0.1179, 0.9678, 0.6626], ["O", 0.2393, 0.4405, 0.9559], ["O", 0.0684, 0.804, 0.8793], ["O", 0.8441, 0.8881, 0.7197], ["O", 0.5498, 0.1962, 0.7302], ["O", 0.4556, 0.4538, 0.4955], ["O", 0.5394, 0.3088, 0.8375], ["O", 0.7981, 0.4379, 0.5646], ["O", 0.4995, 0.822, 0.9547], ["O", 0.9805, 0.8053, 0.5551], ["Ti", 0.4357, 0.5004, 0.6159], ["O", 0.4946, 0.6656, 0.6025], ["O", 0.3153, 0.2346, 0.5853], ["O", 0.3085, 0.9954, 0.9554], ["O", 0.9749, 0.6128, 0.7952], ["O", 0.8791, 0.6948, 0.8625], ["O", 0.8733, 0.1626, 0.726], ["Ti", 0.7958, 0.6467, 0.8108], ["O", 0.7145, 0.0208, 0.6537], ["O", 0.4693, 0.0672, 0.8108], ["O", 0.3706, 0.3604, 0.7657], ["O", 0.4809, 0.9711, 0.4938], ["O", 0.1594, 0.3745, 0.6515], ["O", 0.3403, 0.4292, 0.8817], ["Al", 0.2703, 0.2609, 0.6432], ["Ti", 0.3806, 0.3616, 0.5392], ["Ti", 0.9162, 0.8424, 0.9025], ["O", 0.4948, 0.8473, 0.6513], ["Al", 0.8051, 0.8447, 0.553], ["O", 0.9302, 0.779, 0.9573], ["Ti", 0.1411, 0.5342, 0.6504], ["Al", 0.1342, 0.8544, 0.5424]]}, "structure_after_r2scan": {"lattice_angstrom": [[10.99, 0.0, 0.0], [0.0, 10.99, 0.0], [0.0, 0.0, 30.733]], "sites_fractional": [["Si", 0.0256, 0.0262, 0.4429], ["Si", 0.2405, 0.2236, 0.4473], ["Si", 0.0238, 0.513, 0.4486], ["Si", 0.2162, 0.7314, 0.4478], ["Si", 0.5321, 0.02, 0.4441], ["Si", 0.7329, 0.2294, 0.446], ["Si", 0.5204, 0.5175, 0.4495], ["Si", 0.7303, 0.7194, 0.4531], ["Ge", 0.131, 0.3715, 0.4044], ["Si", 0.382, 0.1227, 0.4027], ["Ge", 0.1185, 0.871, 0.4006], ["Si", 0.3764, 0.6312, 0.4075], ["Ge", 0.6222, 0.3737, 0.4036], ["Si", 0.8791, 0.1311, 0.4016], ["Ge", 0.6318, 0.8651, 0.4047], ["Si", 0.8766, 0.6218, 0.4067], ["Si", 0.0021, 0.2532, 0.3574], ["Ge", 0.2526, 0.9991, 0.3575], ["Si", 0.9922, 0.7456, 0.3576], ["Ge", 0.2558, 0.5032, 0.3592], ["Si", 0.4987, 0.2504, 0.3574], ["Ge", 0.7541, 0.9991, 0.3581], ["Si", 0.4982, 0.7495, 0.359], ["Ge", 0.7524, 0.5007, 0.3586], ["Si", 0.1236, 0.1264, 0.3129], ["Si", 0.3764, 0.3736, 0.3129], ["Si", 0.1236, 0.6264, 0.3129], ["Si", 0.3764, 0.8736, 0.3129], ["Si", 0.6236, 0.1264, 0.3129], ["Si", 0.8764, 0.3736, 0.3129], ["Si", 0.6236, 0.6264, 0.3129], ["Si", 0.8764, 0.8736, 0.3129], ["Si", 0.9986, 0.0014, 0.2692], ["Si", 0.2514, 0.2486, 0.2692], ["Si", 0.9986, 0.5014, 0.2692], ["Si", 0.2514, 0.7486, 0.2692], ["Si", 0.4986, 0.0014, 0.2692], ["Si", 0.7514, 0.2486, 0.2692], ["Si", 0.4986, 0.5014, 0.2692], ["Si", 0.7514, 0.7486, 0.2692], ["Ge", 0.1236, 0.3736, 0.2245], ["Si", 0.3764, 0.1264, 0.2245], ["Ge", 0.1236, 0.8736, 0.2245], ["Si", 0.3764, 0.6264, 0.2245], ["Ge", 0.6236, 0.3736, 0.2245], ["Si", 0.8764, 0.1264, 0.2245], ["Ge", 0.6236, 0.8736, 0.2245], ["Si", 0.8764, 0.6264, 0.2245], ["Si", 0.9986, 0.2486, 0.1788], ["Ge", 0.2514, 0.0014, 0.1788], ["Si", 0.9986, 0.7486, 0.1788], ["Ge", 0.2514, 0.5014, 0.1788], ["Si", 0.4986, 0.2486, 0.1788], ["Ge", 0.7514, 0.0014, 0.1788], ["Si", 0.4986, 0.7486, 0.1788], ["Ge", 0.7514, 0.5014, 0.1788], ["Si", 0.1236, 0.1264, 0.1341], ["Si", 0.3764, 0.3736, 0.1341], ["Si", 0.1236, 0.6264, 0.1341], ["Si", 0.3764, 0.8736, 0.1341], ["Si", 0.6236, 0.1264, 0.1341], ["Si", 0.8764, 0.3736, 0.1341], ["Si", 0.6236, 0.6264, 0.1341], ["Si", 0.8764, 0.8736, 0.1341], ["Si", 0.0011, 0.9961, 0.0897], ["Si", 0.2453, 0.2544, 0.09], ["Si", 0.9964, 0.4997, 0.091], ["Si", 0.2519, 0.7514, 0.0873], ["Si", 0.4942, 0.0028, 0.0911], ["Si", 0.751, 0.253, 0.0908], ["Si", 0.4948, 0.5054, 0.0889], ["Si", 0.7474, 0.7531, 0.0907], ["Ge", 0.1032, 0.364, 0.0436], ["Si", 0.3758, 0.135, 0.0475], ["Ge", 0.123, 0.8734, 0.0403], ["Si", 0.3813, 0.6335, 0.0396], ["Ge", 0.6245, 0.379, 0.0458], ["Si", 0.8737, 0.1227, 0.0483], ["Ge", 0.6029, 0.8577, 0.0467], ["Si", 0.8806, 0.633, 0.0487], ["Si", 0.0075, 0.2086, 0.9978], ["Ge", 0.245, 0.0239, 0.0002], ["Si", 0.0126, 0.725, 0.9981], ["Ge", 0.2155, 0.5154, 0.0045], ["Si", 0.5194, 0.2342, 0.0033], ["Ge", 0.7165, 0.0161, 0.0105], ["Si", 0.5094, 0.6913, 0.9781], ["Ge", 0.7417, 0.528, 0.0024], ["O", 0.6976, 0.5075, 0.8147], ["O", 0.6143, 0.1294, 0.9884], ["Al", 0.9026, 0.3392, 0.5221], ["O", 0.3948, 0.7165, 0.7385], ["Ti", 0.9864, 0.7036, 0.6034], ["Al", 0.4197, 0.9186, 0.92], ["O", 0.3274, 0.1565, 0.8575], ["O", 0.9356, 0.2291, 0.9513], ["O", 0.9806, 0.2142, 0.5415], ["O", 0.0849, 0.5687, 0.692], ["Ti", 0.6393, 0.7365, 0.62], ["Ti", 0.87, 0.0085, 0.6846], ["O", 0.9845, 0.0157, 0.6457], ["Ti", 0.9645, 0.1441, 0.8999], ["Ti", 0.7432, 0.7688, 0.7303], ["O", 0.3575, 0.8497, 0.8757], ["Ti", 0.5817, 0.0308, 0.7566], ["O", 0.5382, 0.0294, 0.8968], ["O", 0.9829, 0.9866, 0.906], ["Ti", 0.468, 0.2936, 0.7107], ["O", 0.1835, 0.333, 0.824], ["O", 0.9792, 0.4496, 0.4923], ["Ti", 0.5272, 0.956, 0.5483], ["O", 0.0644, 0.3623, 0.7455], ["Ti", 0.4017, 0.4342, 0.9341], ["O", 0.2167, 0.7059, 0.8162], ["O", 0.3848, 0.9474, 0.5764], ["O", 0.632, 0.1236, 0.4576], ["O", 0.4527, 0.5446, 0.8081], ["Ti", 0.4344, 0.8427, 0.7035], ["Al", 0.2718, 0.0637, 0.5783], ["O", 0.1137, 0.2196, 0.8895], ["O", 0.2358, 0.7598, 0.5801], ["O", 0.4699, 0.5801, 0.9448], ["O", 0.2239, 0.0759, 0.6331], ["O", 0.7952, 0.6, 0.7395], ["O", 0.5981, 0.0942, 0.5659], ["Ti", 0.4827, 0.1443, 0.8518], ["Al", 0.2221, 0.8427, 0.8507], ["O", 0.1132, 0.6261, 0.9822], ["O", 0.7815, 0.284, 0.4906], ["O", 0.7694, 0.98, 0.9565], ["Al", 0.0749, 0.5267, 0.7456], ["O", 0.0556, 0.5556, 0.6024], ["Ti", 0.709, 0.0007, 0.9043], ["O", 0.6488, 0.4713, 0.639], ["O", 0.6522, 0.8584, 0.5717], ["O", 0.3988, 0.9837, 0.7312], ["O", 0.2341, 0.8069, 0.4924], ["O", 0.766, 0.2204, 0.612], ["O", 0.3305, 0.1938, 0.6941], ["O", 0.6514, 0.6616, 0.9906], ["O", 0.9817, 0.1357, 0.8292], ["O", 0.6251, 0.6165, 0.4646], ["O", 0.4717, 0.2995, 0.9587], ["Ti", 0.7037, 0.3666, 0.5947], ["Ti", 0.3313, 0.6268, 0.783], ["Al", 0.9918, 0.0611, 0.5376], ["O", 0.1069, 0.518, 0.8734], ["O", 0.7777, 0.7772, 0.4981], ["O", 0.833, 0.3946, 0.6948], ["Ti", 0.357, 0.7459, 0.617], ["O", 0.6019, 0.8748, 0.7285], ["Al", 0.2262, 0.3376, 0.7694], ["O", 0.3364, 0.458, 0.5707], ["O", 0.1491, 0.9846, 0.7127], ["O", 0.0583, 0.7939, 0.6426], ["O", 0.9743, 0.9793, 0.489], ["O", 0.2955, 0.8381, 0.6639], ["Ti", 0.7387, 0.0666, 0.5965], ["O", 0.3251, 0.5896, 0.641], ["O", 0.231, 0.5084, 0.7616], ["Ti", 0.1695, 0.1393, 0.8308], ["O", 0.1412, 0.9967, 0.5532], ["O", 0.1245, 0.6188, 0.4599], ["O", 0.4309, 0.3544, 0.6528], ["O", 0.8147, 0.7271, 0.5984], ["Al", 0.2689, 0.0793, 0.7288], ["O", 0.2137, 0.171, 0.7708], ["Ti", 0.5644, 0.4258, 0.797], ["O", 0.787, 0.1394, 0.8761], ["Ti", 0.9101, 0.2982, 0.7341], ["O", 0.7341, 0.0481, 0.7823], ["O", 0.5933, 0.4302, 0.7317], ["O", 0.1362, 0.1205, 0.4563], ["Ti", 0.8235, 0.1524, 0.8152], ["O", 0.1232, 0.1258, 0.9848], ["O", 0.5447, 0.3695, 0.5709], ["Al", 0.0611, 0.6438, 0.8422], ["O", 0.858, 0.9866, 0.5628], ["O", 0.6858, 0.6805, 0.6769], ["O", 0.7506, 0.7652, 0.7905], ["O", 0.2977, 0.2641, 0.4942], ["O", 0.1798, 0.9808, 0.8264], ["O", 0.7767, 0.8751, 0.8781], ["Ti", 0.1877, 0.3823, 0.8802], ["O", 0.8248, 0.2953, 0.7852], ["Ti", 0.7108, 0.5058, 0.6972], ["Ti", 0.1389, 0.9436, 0.658], ["O", 0.2445, 0.4344, 0.9524], ["O", 0.0845, 0.7845, 0.8736], ["O", 0.8668, 0.8621, 0.7138], ["O", 0.5719, 0.1692, 0.7234], ["O", 0.4633, 0.446, 0.4914], ["O", 0.5602, 0.2854, 0.83], ["O", 0.818, 0.4241, 0.5627], ["O", 0.5016, 0.8195, 0.9534], ["O", 0.9982, 0.7854, 0.5502], ["Ti", 0.4572, 0.4802, 0.6113], ["O", 0.5155, 0.6443, 0.5961], ["O", 0.3346, 0.212, 0.5811], ["O", 0.3121, 0.996, 0.9502], ["O", 0.9969, 0.5944, 0.7894], ["O", 0.898, 0.6714, 0.8571], ["O", 0.9034, 0.1438, 0.7187], ["Ti", 0.8181, 0.6238, 0.8057], ["O", 0.7322, 0.9995, 0.6508], ["O", 0.4966, 0.0447, 0.8059], ["O", 0.3916, 0.3359, 0.7597], ["O", 0.4901, 0.9622, 0.4912], ["O", 0.182, 0.354, 0.6462], ["O", 0.3554, 0.4072, 0.8796], ["Al", 0.2935, 0.2407, 0.6385], ["Ti", 0.3971, 0.3456, 0.5339], ["Ti", 0.9313, 0.8207, 0.8982], ["O", 0.5122, 0.8216, 0.6471], ["Al", 0.8252, 0.8271, 0.5487], ["O", 0.9401, 0.7681, 0.9538], ["Ti", 0.1634, 0.5134, 0.6449], ["Al", 0.1513, 0.8367, 0.5386]]}, "definitions": "The barrier for holes is the channel's valence edge less the insulator's, and that for electrons is the insulator's conduction edge less the channel's. By our own rule, the glass's valence edge passes over one filled level for every 20 anions, which in oxides usually puts it 0.2 to 0.7 eV under the highest, and with nitrogen can put it further. Its conduction edge passes over up to as many empty levels that are spread over fewer than ten atoms.", "notes_on_the_results": {"why_null": "Most of this design's stacks have no gap, so charge can cross their interfaces and pin the line-up. The mean barriers are left null, as are those of each stack with no gap."}, "run_times": ["r²SCAN and HSE06 on the channel's crystal in our DFT code (8 atoms): 120 s on 16 vCPUs (Intel Xeon).", "melt, quench and vibrations of the glass with PET-MAD, 6 runs (114 atoms): 1,011 to 3,259 s each on 4 vCPUs (AMD EPYC, Intel Xeon).", "r²SCAN relaxation of the glass in our DFT code, 6 runs (114 atoms): 155 to 1,145 s each on 16 vCPUs (AMD EPYC, Intel Xeon).", "levels of the glass in our DFT code, once with HSE06 and twice with dielectric-dependent PBE0, 6 runs (114 atoms): 428 to 789 s each on 16 vCPUs (AMD EPYC, Intel Xeon).", "melt and quench of the insulator on the channel with PET-MAD, 10 runs (218 atoms): 597 to 5,434 s each on 16 vCPUs (AMD EPYC, Intel Xeon).", "r²SCAN relaxation of the stack in our DFT code, 10 runs (218 atoms): 135 to 480 s each on 16 vCPUs (AMD EPYC, Intel Xeon)."]}